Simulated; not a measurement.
{"formula": "Ca2MnTiO6", "space_group": "P2_1/c", "property": "infrared spectrum", "method": {"name": "r²SCAN+U (U = 1.7 eV on Mn and 1.4 eV on Ti), from the harmonic vibrations at Γ and the Born charges, with those charges from Berry phases, and with the electronic permittivity in HSE06", "program": "dft", "known_error": "In our tests of r²SCAN on 200 measured infrared and Raman lines of 41 crystals, half of the frequencies were within 1.6% and nine in ten within 7%, soft ones worst, but no intensity was compared with a measurement; none of those tests was on a magnet."}, "notes": ["In our tests HSE06's electronic permittivity was 5% below the measured one in MnO, and 7 to 25% below PBEsol+U's in four oxides.", "By symmetry, the optical modes are 12Ag + 12Bg, seen in Raman spectra alone; and 17Au + 16Bu, seen in infrared spectra alone.", "Only a few kinds of bond are examined in naming a mode's motion, so it may also stretch others.", "The lines are at their harmonic, transverse frequencies. Stability away from Γ wasn't calculated. Intensities are areas, averaged over directions and for a mole of the formula as it's written. A relative one has the largest as 100, and is null where symmetry forbids the line. Brackets give the direction of the field that is absorbed. Only the main shares of the kinetic energy are given.", "The remaining notes are on the crystal's structure and ground state.", "In our tests on oxides, the gap in r²SCAN with a U missed measured ones by 0.5 eV on average, and was about as often too wide as too narrow.", "r²SCAN+U can choose the wrong magnetic order, or give one to a crystal that really has none."], "caution": "Some of these results are doubtful; see the notes after them.", "values": {"infrared_active_lines": 33, "strongest_line_cm-1": 247, "its_intensity_km_per_mol": 3734, "total_intensity_km_per_mol": 18218, "highest_polar_longitudinal_frequency_cm-1": 801, "lines": [{"frequency_cm-1": 142, "symmetry": "Au (∥ b)", "relative_intensity": 0, "raman_active": false, "kinetic_energy": "Ca 49%, O 21%, Ti 18%"}, {"frequency_cm-1": 151, "symmetry": "Bu (⊥ b)", "relative_intensity": 3, "raman_active": false, "kinetic_energy": "Ca 60%, Ti 35%"}, {"frequency_cm-1": 153, "symmetry": "Ag", "relative_intensity": null, "raman_active": true, "kinetic_energy": "O 63%, Ca 37%"}, {"frequency_cm-1": 155, "symmetry": "Au (∥ b)", "relative_intensity": 5, "raman_active": false, "kinetic_energy": "Ca 65%, Ti 26%"}, {"frequency_cm-1": 166, "symmetry": "Ag", "relative_intensity": null, "raman_active": true, "kinetic_energy": "Ca 66%, O 34%"}, {"frequency_cm-1": 177, "symmetry": "Bu (⊥ b)", "relative_intensity": 9, "raman_active": false, "kinetic_energy": "O 43%, Mn 32%"}, {"frequency_cm-1": 179, "symmetry": "Bg", "relative_intensity": null, "raman_active": true, "kinetic_energy": "O 71%, Ca 29%"}, {"frequency_cm-1": 186, "symmetry": "Bg", "relative_intensity": null, "raman_active": true, "kinetic_energy": "Ca 60%, O 40%"}, {"frequency_cm-1": 190, "symmetry": "Bg", "relative_intensity": null, "raman_active": true, "kinetic_energy": "O 85%"}, {"frequency_cm-1": 193, "symmetry": "Au (∥ b)", "relative_intensity": 1, "raman_active": false, "kinetic_energy": "Ca 45%, Mn 28%, O 18%"}, {"frequency_cm-1": 206, "symmetry": "Bu (⊥ b)", "relative_intensity": 15, "raman_active": false, "kinetic_energy": "Ca 54%, O 19%, Mn 17%"}, {"frequency_cm-1": 214, "symmetry": "Ag", "relative_intensity": null, "raman_active": true, "kinetic_energy": "Ca 95%"}, {"frequency_cm-1": 217, "symmetry": "Au (∥ b)", "relative_intensity": 4, "raman_active": false, "kinetic_energy": "Ti 55%, Mn 41%"}, {"frequency_cm-1": 224, "symmetry": "Au (∥ b)", "relative_intensity": 29, "raman_active": false, "kinetic_energy": "Ca 54%, O 38%"}, {"frequency_cm-1": 229, "symmetry": "Bu (⊥ b)", "relative_intensity": 8, "raman_active": false, "kinetic_energy": "Ca 58%, O 25%"}, {"frequency_cm-1": 232, "symmetry": "Bg", "relative_intensity": null, "raman_active": true, "kinetic_energy": "Ca 97%"}, {"frequency_cm-1": 247, "symmetry": "Bu (⊥ b)", "relative_intensity": 100, "raman_active": false, "kinetic_energy": "Ti 47%, O 39%", "motion": "stretches Ti–O"}, {"frequency_cm-1": 252, "symmetry": "Au (∥ b)", "relative_intensity": 62, "raman_active": false, "kinetic_energy": "Ti 40%, O 24%, Mn 24%"}, {"frequency_cm-1": 252, "symmetry": "Bg", "relative_intensity": null, "raman_active": true, "kinetic_energy": "Ca 78%, O 22%"}, {"frequency_cm-1": 254, "symmetry": "Ag", "relative_intensity": null, "raman_active": true, "kinetic_energy": "Ca 81%, O 19%"}, {"frequency_cm-1": 267, "symmetry": "Bu (⊥ b)", "relative_intensity": 95, "raman_active": false, "kinetic_energy": "Ti 46%, O 41%", "motion": "stretches Ti–O"}, {"frequency_cm-1": 272, "symmetry": "Au (∥ b)", "relative_intensity": 2, "raman_active": false, "kinetic_energy": "O 64%, Ti 17%"}, {"frequency_cm-1": 283, "symmetry": "Au (∥ b)", "relative_intensity": 14, "raman_active": false, "kinetic_energy": "O 72%"}, {"frequency_cm-1": 287, "symmetry": "Ag", "relative_intensity": null, "raman_active": true, "kinetic_energy": "O 88%"}, {"frequency_cm-1": 303, "symmetry": "Bu (⊥ b)", "relative_intensity": 1, "raman_active": false, "kinetic_energy": "O 57%, Ca 18%, Ti 15%"}, {"frequency_cm-1": 308, "symmetry": "Bu (⊥ b)", "relative_intensity": 7, "raman_active": false, "kinetic_energy": "O 75%"}, {"frequency_cm-1": 322, "symmetry": "Au (∥ b)", "relative_intensity": 12, "raman_active": false, "kinetic_energy": "O 76%, Ti 15%"}, {"frequency_cm-1": 329, "symmetry": "Ag", "relative_intensity": null, "raman_active": true, "kinetic_energy": "O 96%"}, {"frequency_cm-1": 333, "symmetry": "Au (∥ b)", "relative_intensity": 2, "raman_active": false, "kinetic_energy": "O 86%"}, {"frequency_cm-1": 340, "symmetry": "Bu (⊥ b)", "relative_intensity": 9, "raman_active": false, "kinetic_energy": "O 83%"}, {"frequency_cm-1": 350, "symmetry": "Ag", "relative_intensity": null, "raman_active": true, "kinetic_energy": "O 96%"}, {"frequency_cm-1": 356, "symmetry": "Bg", "relative_intensity": null, "raman_active": true, "kinetic_energy": "O 90%"}, {"frequency_cm-1": 364, "symmetry": "Au (∥ b)", "relative_intensity": 0, "raman_active": false, "kinetic_energy": "O 61%, Ca 18%"}, {"frequency_cm-1": 383, "symmetry": "Bg", "relative_intensity": null, "raman_active": true, "kinetic_energy": "O 92%"}, {"frequency_cm-1": 394, "symmetry": "Bu (⊥ b)", "relative_intensity": 0, "raman_active": false, "kinetic_energy": "O 92%"}, {"frequency_cm-1": 431, "symmetry": "Au (∥ b)", "relative_intensity": 2, "raman_active": false, "kinetic_energy": "Mn 60%, Ti 28%"}, {"frequency_cm-1": 434, "symmetry": "Bu (⊥ b)", "relative_intensity": 7, "raman_active": false, "kinetic_energy": "Mn 59%, Ti 27%"}, {"frequency_cm-1": 439, "symmetry": "Bu (⊥ b)", "relative_intensity": 7, "raman_active": false, "kinetic_energy": "Mn 57%, Ti 28%"}, {"frequency_cm-1": 456, "symmetry": "Bg", "relative_intensity": null, "raman_active": true, "kinetic_energy": "O 99%"}, {"frequency_cm-1": 462, "symmetry": "Ag", "relative_intensity": null, "raman_active": true, "kinetic_energy": "O 100%"}, {"frequency_cm-1": 469, "symmetry": "Ag", "relative_intensity": null, "raman_active": true, "kinetic_energy": "O 100%"}, {"frequency_cm-1": 474, "symmetry": "Au (∥ b)", "relative_intensity": 0, "raman_active": false, "kinetic_energy": "O 95%", "motion": "stretches Ti–O and Mn–O"}, {"frequency_cm-1": 474, "symmetry": "Bu (⊥ b)", "relative_intensity": 0, "raman_active": false, "kinetic_energy": "O 52%, Mn 25%, Ti 17%"}, {"frequency_cm-1": 481, "symmetry": "Au (∥ b)", "relative_intensity": 2, "raman_active": false, "kinetic_energy": "O 50%, Mn 29%, Ti 16%"}, {"frequency_cm-1": 493, "symmetry": "Bg", "relative_intensity": null, "raman_active": true, "kinetic_energy": "O 99%"}, {"frequency_cm-1": 513, "symmetry": "Bu (⊥ b)", "relative_intensity": 0, "raman_active": false, "kinetic_energy": "O 77%", "motion": "stretches Mn–O"}, {"frequency_cm-1": 527, "symmetry": "Au (∥ b)", "relative_intensity": 12, "raman_active": false, "kinetic_energy": "O 95%", "motion": "stretches Mn–O and Ti–O"}, {"frequency_cm-1": 540, "symmetry": "Au (∥ b)", "relative_intensity": 17, "raman_active": false, "kinetic_energy": "O 86%", "motion": "stretches Mn–O"}, {"frequency_cm-1": 545, "symmetry": "Bu (⊥ b)", "relative_intensity": 34, "raman_active": false, "kinetic_energy": "O 98%", "motion": "stretches Mn–O and Ti–O"}, {"frequency_cm-1": 556, "symmetry": "Bu (⊥ b)", "relative_intensity": 26, "raman_active": false, "kinetic_energy": "O 97%", "motion": "stretches Mn–O and Ti–O"}, {"frequency_cm-1": 557, "symmetry": "Au (∥ b)", "relative_intensity": 0, "raman_active": false, "kinetic_energy": "O 56%, Mn 27%, Ti 16%"}, {"frequency_cm-1": 561, "symmetry": "Bg", "relative_intensity": null, "raman_active": true, "kinetic_energy": "O 100%", "motion": "stretches Mn–O and Ti–O"}, {"frequency_cm-1": 567, "symmetry": "Ag", "relative_intensity": null, "raman_active": true, "kinetic_energy": "O 100%", "motion": "stretches Mn–O and Ti–O"}, {"frequency_cm-1": 571, "symmetry": "Ag", "relative_intensity": null, "raman_active": true, "kinetic_energy": "O 100%", "motion": "stretches Mn–O and Ti–O"}, {"frequency_cm-1": 742, "symmetry": "Bg", "relative_intensity": null, "raman_active": true, "kinetic_energy": "O 98%", "motion": "stretches Mn–O and Ti–O"}, {"frequency_cm-1": 769, "symmetry": "Bg", "relative_intensity": null, "raman_active": true, "kinetic_energy": "O 100%", "motion": "stretches Ti–O and Mn–O"}, {"frequency_cm-1": 799, "symmetry": "Ag", "relative_intensity": null, "raman_active": true, "kinetic_energy": "O 100%", "motion": "stretches Mn–O and Ti–O"}]}, "structure": {"cell": {"a": 5.31, "b": 5.363, "c": 9.209, "beta": 125.12}, "sites": [["Ca", "4e", 0.2421, 0.0378, 0.7495], ["Mn", "2a", 0, 0, 0], ["Ti", "2d", 0.5, 0, 0.5], ["O", "4e", 0.1715, 0.2159, 0.4635], ["O", "4e", 0.2472, 0.7094, 0.4631], ["O", "4e", 0.3167, 0.0146, 0.2464]], "relaxed_in": "r²SCAN+U (U = 1.7 eV on Mn and 1.4 eV on Ti)", "starting_structure": "a calculated one from the Materials Project"}, "ground_state": {"method": "r²SCAN+U", "program": "dft", "energy_above_hull_meV_per_atom": 0, "magnetic_order": "antiferromagnetic"}, "notes_on_the_results": {"notes": ["The second strongest line, at 267 cm⁻¹, is 95% as strong as the strongest, so a small error could make them change places.", "The Born charges, as means over directions and each element's atoms, are 2.44 for Ca, 5.39 for Mn, 7.28 for Ti and −2.93 for O. A line's dipole needn't follow from the mean Born charges, since their principal values run from −5.31 to −1.64 for O.", "The remaining notes are on the crystal's structure and ground state.", "In rougher runs, whose k-points may differ, another magnetic order lies only 2.5 meV per Mn above the one that is given, and has a gap in r²SCAN+U that is about 0.4 eV wider."]}, "run_times": {"this_property": ["r²SCAN+U finite-difference Γ-point phonons with their ground state (20 atoms, 72 k-points, spin-polarised): 9.9 min on 16 vCPUs (AMD EPYC).", "r²SCAN+U single point with Berry-phase polarisation, 31 runs (20 atoms, 144 k-points, spin-polarised): 18 to 51 s each on 16 vCPUs, summing to 15 min.", "HSE06 single point (20 atoms, 24 k-points, spin-polarised): 30 s on 16 vCPUs (AMD EPYC).", "HSE06 DFPT permittivity and Born charges with their ground state (20 atoms, 24 k-points, further k-points of its own for the field's response, spin-polarised): 11 min on 32 vCPUs (AMD EPYC).", "Together these used 13 vCPU-hours."]}}